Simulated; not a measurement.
{"formula": "LaInO3", "space_group": "Pnma", "property": "the gap and the moments in a hybrid functional", "method": {"name": "a hybrid functional, starting from the crystal as relaxed in r²SCAN", "program": "dft", "settings": {"hybrid": "B3LYP"}, "run_in": "B3LYP", "as_run": ["The DFT code calculated the crystal as relaxed in r²SCAN, with no atom moved, in B3LYP, which has 20% exact exchange at every range, with parameters fitted to molecules."], "in_general": "Bands and any moments are made self-consistent in the hybrid from the ground state's magnetic order, with atoms held and without spin–orbit coupling. The less a crystal screens, the more exact exchange it needs. In our tests against 125 nonmagnetic solids' measured gaps, HSE06 was mostly nearer where PBE0 gave under 5 eV, which averaged 0.5 too wide. PBE0 was nearer above. Beyond 6.5 eV both fell short. The DFT code gives the levels and the moments, and our own scripts find the band edges among them."}, "notes": ["The DFT code calculated the crystal as relaxed in r²SCAN, with no atom moved, in B3LYP, which has 20% exact exchange at every range, with parameters fitted to molecules."], "structure": {"cell": {"a": 5.95, "b": 8.251, "c": 5.735}, "sites": [["La", "4c", 0.0533, 0.25, 0.4845], ["In", "4a", 0, 0, 0], ["O", "4c", 0.4552, 0.25, 0.6129], ["O", "8d", 0.1983, 0.5597, 0.696]], "relaxed_in": "r²SCAN", "starting_structure": "a measured one from the Crystallography Open Database"}, "values": {"band_gap_by_B3LYP_in_eV": 4.64}, "notes_on_the_results": {"notes": ["Band gap (B3LYP): 4.64 eV, direct, at Γ. r²SCAN's own gap is 3.50 eV, and direct."]}, "run_times": {"this_calculation": ["B3LYP single point with band energies (20 atoms, 24 k-points, bands at 5 k-points): 38 s on 16 vCPUs (AMD EPYC)."]}}